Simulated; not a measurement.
{"formula": "Ba2CaPd", "space_group": "Pnna", "property": "relaxed structure and formation energy", "method": {"name": "r²SCAN", "program": "dft", "known_error": "On alloys and other crystals with few anions or none in our tests, it missed measured formation enthalpies by 0.05 eV per atom and volumes by 1.5% on average. Its competing phases and elements may have used any of our builds. Put on one zero, their energies agreed within 0.13 meV per atom in nine of ten, but about one magnetic run in fifty ended in another state."}, "notes": ["A learned potential took the relaxation's first steps, and DFT finished it. No distortion of lower symmetry was looked for, except any that an order of spins or orbitals brings, so the crystal may be unstable against one.", "The hull is built from a list of measured and predicted phases of these elements, in the same method. Most of those were relaxed by a learned potential and then loosely by DFT, which in a few left the potential's cell as it was.", "In our tests the cohesive energies of 22 transition metals missed by 0.4 eV per atom on average, and a compound carries its elements' errors in proportion.", "The states at the Fermi level are averaged over about 0.1 eV.", "The formation energy is relative to bcc Ba, fcc Ca and fcc Pd (ferromagnetic in r²SCAN, unlike the real metal; the moments lower that metal by about 10 meV per Pd atom).", "Our list of phases has no other structure of this formula, so none was compared."], "structure": {"cell": {"a": 7.818, "b": 7.235, "c": 12.933}, "sites": [["Ba", "8e", 0.0816, 0.2356, 0.0832], ["Ca", "4d", 0.6108, 0.25, 0.25], ["Pd", "4c", 0.25, 0, 0.9029]], "relaxed_in": "r²SCAN", "before_relaxation": {"source": "a calculated one from the Alexandria database", "space_group": "Pnna", "cell": {"a": 7.817, "b": 7.217, "c": 12.951}, "sites": [["Ba", "8e", 0.0841, 0.2396, 0.0837], ["Ca", "4d", 0.6067, 0.25, 0.25], ["Pd", "4c", 0.25, 0, 0.9015]]}}, "values": {"formation_energy_eV_per_atom": -0.36, "energy_above_hull_meV_per_atom": 23, "cohesive_energy_eV_per_atom": 2.92, "band_gap_eV": 0.0, "states_at_fermi_level_per_eV_per_atom": 0.43, "unenhanced_sommerfeld_coefficient_mJ_per_K2_per_mol_of_atoms": 1.02, "density_g_per_cm3": 3.82, "volume_Å3_per_atom": 45.72, "magnetic_order": "none", "dimensions_of_bonding": 3, "is_polar": false, "nearest_neighbours_Å": {"Ca–Pd": 2.89, "Ba–Pd": 3.11}, "neighbours": {"Ba": "2 Pd at 3.11 and 3.17 Å (95° apart)", "Ca": "2 Pd at 2.89 Å (136° apart)", "Pd": "2 Ca at 2.89 Å and 4 Ba (2 at 3.11 and 2 at 3.17 Å)"}, "lowest_mixture_of_other_formulas": [{"formula": "Ba10Pd3", "space_group": "C2", "share_of_atoms": 0.464, "formation_energy_eV_per_atom": -0.328, "structure_is_from": "our own calculations"}, {"formula": "Ca7Pd3", "space_group": "Pnma", "share_of_atoms": 0.357, "formation_energy_eV_per_atom": -0.503, "structure_is_by_analogy": true}, {"formula": "Ba4Pd", "space_group": "P2/m", "share_of_atoms": 0.179, "formation_energy_eV_per_atom": -0.285, "structure_is_from": "OQMD"}], "energy_above_that_mixture_meV_per_atom": 23}, "notes_on_the_results": {"notes": ["No moments survive from a start with parallel spins."]}, "run_times": {"relaxation_and_ground_state": ["The learned potential PET-MAD, first guess at the structure, which DFT may not use (16 atoms): 10 s on 4 vCPUs (Intel Xeon).", "r²SCAN single point, 2 runs (16 atoms): 21 s (48 k-points, light settings) and 63 s (18 k-points, spin-polarised) on 4 vCPUs (Intel Xeon).", "r²SCAN single point (16 atoms, 48 k-points, spin-polarised, light settings): 28 s on 16 vCPUs (AMD EPYC).", "r²SCAN relaxation, 2 runs (16 atoms): 17 s (120 k-points, 2 steps) and 19 s (75 k-points, 5 steps) on 16 vCPUs (AMD EPYC).", "r²SCAN single point with band energies (16 atoms, 72 k-points, bands at 87 k-points): 37 s on 16 vCPUs (AMD EPYC).", "Together these used 33 vCPU-minutes."]}}